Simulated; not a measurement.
{"material": "amorphous Si₆₉Sr₁₉Sc₁₂ oxynitride with 18% N", "family": "silicate, aluminate and oxynitride glasses", "design": {"Al": 0, "Mg": 0, "Sr": 19, "La": 0, "Y": 0, "Sc": 12, "Ta": 0, "Ti": 0, "nitrogen": 18}, "nominal_atomic_percent": {"Si": 26.48, "Sr": 7.29, "Sc": 4.61, "O": 50.53, "N": 11.09}, "method": "A learned potential (a NEP fitted to r²SCAN) cooled 16 melts of about 400 atoms from 3968 K at 7 K/ps in LAMMPS. Anions were kept from pairing in the melts, and any percentage of N in the name is of the anions. The densities and neighbours are the potential's, at 300 K, over the 16 that stayed amorphous. The mean coordination counts the anions around a cation, which lie within 2.75 Å of Sc, 2.1 Å of Si and 3.3 Å of Sr, or 0.1 Å more for nitrogen. The neighbours are counted in the same way. The rest are means over small cells, which the potential quenched faster. r²SCAN in the DFT code relaxed the atoms without spin, in a cell whose volume the potential had set, and HSE06 was run on the result. A gap lies between a cell's highest filled and lowest empty levels at Γ, so tail and defect states count. The formation energy is from the elements' crystals and O₂ and N₂ molecules, with no correction. The quench is many orders of magnitude faster than any real melt's, and the glass has no hydrogen or pores, so a deposited film may be denser or lighter. This composition may crystallise, unmix or lose nitrogen when it is really melted.", "check_against_measurements": {"summary": "This method's density was compared with 56 measurements on bulk silicate, aluminate and oxynitride glasses, of which 23 were new after the potential's last refit. It was 4% low on average and 11% low at worst, in the only glass with Ta, and a change between two glasses was off by 3.7% (root mean square). Only one glass had Ti, and every one with nitrogen also had Mg, Sr, Sc, Y or La. The number density is the same quantity over the known mean mass, so it has the same errors. No deposited film was compared, and nor was any gap, formation energy or coordination number.", "properties": {"density": {"bar": "met", "least_change_taken_as_resolved": "8%"}, "number density": {"bar": "met", "least_change_taken_as_resolved": "8%"}}}, "density_g_per_cm3": {"mean": 3.027, "standard_error": 0.01}, "atoms_per_nm3": {"mean": 71.385, "standard_error": 0.237}, "mean_coordination": {"mean": 4.729, "standard_error": 0.01}, "formation_energy_ev_per_atom": {"mean": -2.709, "standard_error": 0.013}, "r2scan_gap_ev": {"mean": 3.431, "standard_error": 0.168}, "hse06_gap_ev": {"mean": 4.41, "standard_error": 0.167}, "each_glass_density_g_per_cm3": [3.011, 3.001, 3.065, 2.98, 3.016, 3.034, 2.983, 3.053, 3.022, 3.09, 3.019, 3.062, 2.938, 3.07, 3.069, 3.015], "neighbours": {"Sc": {"O": {"number": 4.418, "distance_angstrom": 2.131}, "N": {"number": 0.891, "distance_angstrom": 2.232}}, "Si": {"O": {"number": 3.008, "distance_angstrom": 1.643}, "N": {"number": 0.996, "distance_angstrom": 1.715}}, "Sr": {"O": {"number": 6.021, "distance_angstrom": 2.705}, "N": {"number": 0.974, "distance_angstrom": 2.814}}}, "small_cells": {"asked": 6, "relaxed": 6, "with_hse06": 6, "whose_relaxation_ended_early": 0, "with_crystalline_order": 0}, "run_times": ["a learned potential's quench at 7 K/ps in LAMMPS, 4 melts to a run, 4 runs (399 to 401 atoms): 2,908 to 3,974 s each on 4 vCPUs (AMD EPYC).", "a learned potential's quench of 6 small cells in LAMMPS (81 atoms): 212 s on 4 vCPUs (AMD EPYC).", "r²SCAN relaxation, 6 runs (78 to 83 atoms): 62 to 84 s each on 16 vCPUs (Intel Xeon).", "r²SCAN single point, 6 runs (78 to 83 atoms): 12 to 14 s each on 16 vCPUs (Intel Xeon).", "HSE06 single point, 6 runs (78 to 83 atoms): 17 to 30 s each on 16 vCPUs (Intel Xeon)."]}